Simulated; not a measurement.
{"conductor": "Co (fcc)", "space_group": "Fm-3m (225)", "shape": "a free-standing wire along [100]", "atoms_in_the_bare_cut's_repeat": "Co14", "nominal_diameter_nm_at_PBEsol's_lattice": 0.73, "series": ["The wires of Co (fcc) along [100]", "Conductors' bare wires of about 0.8 nm in diameter"], "about": "The ballistic conductance counts the channels that are open along the current, with the atoms at rest. It's the most that this perfect periodic structure could pass, with ideal contacts, and isn't a resistivity: a real line conducts far less once it's longer than a mean free path, and roughness can scatter its surface's states most.", "method": "Plane-wave PAW DFT in VASP, in PBEsol, r²SCAN and RPBE, at 450 eV, with the datasets Co, about 11 Å of vacuum and no dipole correction. The structure is PBEsol's, and in r²SCAN and RPBE it's scaled evenly to that method's own bulk volume, without being relaxed again. The self-consistent run, which gives the work function, has a Gaussian smearing of 0.06 eV, and k-points that span 60 Å or more. In its fixed potential we took the bands and their slopes at 57 k-points in PBEsol, on a mesh that is 3 times as fine near the Fermi level. Our own script then continued each level linearly across its cell of that mesh, found the chemical potential at 300 K, and averaged the number of open channels over the electrons' energies. The bulk's values are calculated likewise, along the same direction. The nominal diameter and cross-section are those of a cylinder that holds the conductor's atoms at the bulk's mean volume for an atom. The excess energy is at 0 K, over as much of the bulk crystal as its atoms make. 1 fΩ m² is 10⁻¹⁵ Ω m², and one quantum is 77.5 µS.", "structure_found_by": "Of the round cuts of about this diameter through the crystal, we took the one that breaks the fewest bonds for its girth, by a count of bonds and not by DFT. It keeps PBEsol's bulk lattice along its axis, in the shortest repeat. PBEsol relaxed all its atoms, both as cut and from a shaken start with no symmetry. The shaken one ended no lower, to within 6 meV, so PBEsol then relaxed the other. Longer repeats and other packings weren't searched, so it needn't be the lowest form, and a real wire might reconstruct or break up. PBEsol's relaxation has 0.1 eV of smearing, and k-points that span 80 Å or more. With those it also tried a start with parallel moments and one with mixed signs. As in the bulk, it was relaxed with moments, and the lowest state was kept. The other methods start from its moments. Each method's final run also started from larger moments, whose state is taken, with no further relaxation, if it's over 3 meV lower. PBEsol was also searched again with its final run's settings, from parallel and mixed moments, and the lowest settled state is taken if it's over 3 meV lower, in that method alone and with no further relaxation. Another magnetic order may be lower still.", "tests": "Our sums gave free electrons' exact conductance within 1% in one, two and three dimensions, but they can miscount at a node or a small gap, usually upwards, unless the mesh there is very fine. Several metals' bulk conductances are within about 1% of those that a second code, our DFT code, gave by another method, and CoSi's and CuAl2's within 3%. A finer mesh moved most tested bulks' by at most about 1%. In six wires, of Cu, Ru, Mo, NiAl, CoSi and NbAs, a cutoff of 600 eV, 5 Å more vacuum or denser k-points in the self-consistent run moved r²SCAN's conductance by at most 1.3%, its excess energy by 0.2% and its work function by 0.09 eV (2%). Two other settings matter more. ", "lab_check": "The conductance hasn't been checked against measurements. The work functions missed our check, on 24 clean faces of ten elements, in films of 1.5 nm or more, against Derry, Kern and Worth's recommended values (as arXiv:1902.07811 quotes them). On average r²SCAN's were 0.28 eV (5.9%) off, PBEsol's 0.20 eV (4.2%) and RPBE's 0.41 eV (8.7%), mostly too low, where our mark was 5%. Their changes between faces were 38 to 43% off, against a mark of 35%, though about 89% had the right sign.", "results": {"PBEsol": {"ballistic_conductance_along": {"[100]": {"in_quanta_of_2e2_over_h": 5.59, "per_area_of_the_cross_section_per_fOhm_m2": 1.03, "the_bulk's_per_fOhm_m2": 1.74, "over_the_bulk's": 0.593, "quanta_with_the_chemical_potential_shifted_by_eV": {"-0.2": 7.54, "-0.1": 6.34, "+0.1": 5.55, "+0.2": 5.8}, "percent_in_the_up_spin": 53, "conductivity_over_the_bulk's_if_all_states_had_one_lifetime": 0.765}}, "density_of_states_at_the_chemical_potential_per_eV_and_atom_of_the_conductor": 1.03, "the_bulk's_density_of_states": 1.17, "work_function_eV": 4.27, "excess_energy_eV_per_atom": 1.119, "excess_energy_per_nominal_surface_J_m2": 3.16, "moments_in_the_atoms'_spheres_muB": {"least": 1.59, "most": 1.94, "sum": 24.64}}, "r²SCAN": {"lengths_scaled_by": 1.0144, "ballistic_conductance_along": {"[100]": {"in_quanta_of_2e2_over_h": 7.35, "per_area_of_the_cross_section_per_fOhm_m2": 1.32, "the_bulk's_per_fOhm_m2": 1.26, "over_the_bulk's": 1.05, "quanta_with_the_chemical_potential_shifted_by_eV": {"-0.2": 6.31, "-0.1": 6.11, "+0.1": 6.88, "+0.2": 5.85}, "percent_in_the_up_spin": 46, "conductivity_over_the_bulk's_if_all_states_had_one_lifetime": 0.932}}, "density_of_states_at_the_chemical_potential_per_eV_and_atom_of_the_conductor": 0.923, "the_bulk's_density_of_states": 0.623, "work_function_eV": 3.86, "excess_energy_eV_per_atom": 1.031, "excess_energy_per_nominal_surface_J_m2": 2.83, "moments_in_the_atoms'_spheres_muB": {"least": 1.8, "most": 2.03, "sum": 26.76}}, "RPBE": {"lengths_scaled_by": 1.0254, "ballistic_conductance_along": {"[100]": {"in_quanta_of_2e2_over_h": 4.93, "per_area_of_the_cross_section_per_fOhm_m2": 0.865, "the_bulk's_per_fOhm_m2": 1.64, "over_the_bulk's": 0.526, "quanta_with_the_chemical_potential_shifted_by_eV": {"-0.2": 8.07, "-0.1": 6.47, "+0.1": 5.26, "+0.2": 6.84}, "percent_in_the_up_spin": 42, "conductivity_over_the_bulk's_if_all_states_had_one_lifetime": 0.593}}, "density_of_states_at_the_chemical_potential_per_eV_and_atom_of_the_conductor": 1.02, "the_bulk's_density_of_states": 1.24, "work_function_eV": 3.93, "excess_energy_eV_per_atom": 0.878, "excess_energy_per_nominal_surface_J_m2": 2.36, "moments_in_the_atoms'_spheres_muB": {"least": 1.68, "most": 1.98, "sum": 25.41}}}, "agreement_on_the_conductance_per_area": {"[100]": {"range_across_methods_as_percent_of_their_mean": 42, "it_is": "above the bulk's in some methods, and below it in others"}}, "inside_the_wire": {"about": "In PBEsol. The shares of the conductance along [100] weigh each state by its projections on the atoms' spheres, which favour d orbitals.", "a_bond_joins_atoms_of_the_ideal_cut_within_A": 2.94, "percent_of_the_bulk's_bonds_lost": 33, "mean_change_in_a_bond's_length_percent": -2.5, "widest_distance_across_between_nuclei_A": 6.0, "percent_of_atoms_that_lost_a_bond": 86, "percent_of_the_conductance_on_those": 85}, "structure_in_PBEsol": {"repeat_A": [[3.4623, 0.0, 0.0]], "currents'_directions": {"[100]": [1.0, 0.0, 0.0]}, "atoms_A": [["Co", 0.0, 3.51, 7.429], ["Co", 1.731, 4.729, 8.647], ["Co", 1.731, 4.71, 6.162], ["Co", 1.731, 2.332, 8.65], ["Co", 0.0, 5.996, 7.448], ["Co", 1.731, 2.338, 6.312], ["Co", 0.0, 3.507, 9.826], ["Co", 0.0, 3.516, 5.115], ["Co", 0.0, 1.222, 7.54], ["Co", 0.0, 5.845, 9.82], ["Co", 0.0, 5.898, 5.122], ["Co", 1.731, 7.043, 8.641], ["Co", 1.731, 4.618, 10.936], ["Co", 1.731, 7.036, 6.26]], "their_moments_muB": [1.59, 1.59, 1.62, 1.73, 1.62, 1.71, 1.73, 1.88, 1.94, 1.71, 1.84, 1.88, 1.94, 1.84]}, "run_times": ["PBEsol relaxation of a bulk crystal, in VASP, 2 runs (1 atoms): 10 to 25 s each on 16 vCPUs (AMD EPYC).", "PBEsol bands of a bulk crystal, in VASP (1 atoms): 62 s on 16 vCPUs (AMD EPYC).", "r²SCAN relaxation of a bulk crystal, in VASP, 2 runs (1 atoms): 33 to 88 s each on 16 vCPUs (AMD EPYC, Intel Xeon).", "r²SCAN bands of a bulk crystal, in VASP (1 atoms): 615 s on 16 vCPUs (Intel Xeon).", "RPBE relaxation of a bulk crystal, in VASP, 2 runs (1 atoms): 8 to 26 s each on 16 vCPUs (AMD EPYC, Intel Xeon).", "RPBE bands of a bulk crystal, in VASP (1 atoms): 93 s on 16 vCPUs (AMD EPYC).", "PBEsol relaxation of a wire, in VASP, 3 runs (14 atoms): 135 to 1,048 s each on 32 vCPUs (AMD EPYC, Intel Xeon).", "PBEsol single point of a wire, in VASP, 5 runs (14 atoms): 217 to 303 s each on 32 vCPUs (AMD EPYC, Intel Xeon).", "PBEsol bands of a wire, in VASP (14 atoms): 1,332 s on 32 vCPUs (Intel Xeon).", "PBEsol single point of a bulk crystal, in VASP (1 atoms): 39 s on 16 vCPUs (Intel Xeon).", "r²SCAN bands of a wire, in VASP (14 atoms): 925 s on 32 vCPUs (AMD EPYC).", "r²SCAN single point of a wire, in VASP (14 atoms): 837 s on 32 vCPUs (AMD EPYC).", "r²SCAN single point of a bulk crystal, in VASP (1 atoms): 163 s on 16 vCPUs (Intel Xeon).", "RPBE bands of a wire, in VASP (14 atoms): 848 s on 32 vCPUs (Intel Xeon).", "RPBE single point of a wire, in VASP (14 atoms): 222 s on 32 vCPUs (Intel Xeon).", "RPBE single point of a bulk crystal, in VASP (1 atoms): 52 s on 16 vCPUs (AMD EPYC)."]}